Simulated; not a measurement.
{"defect": "Mo in place of Al", "place": "5.0 Å into the amorphous Al₂O₃ from interface 1, monolayer MoS₂ under amorphous Al₂O₃", "stack": "amorphous Al₂O₃ on monolayer MoS₂", "series": ["Mo on the Al site of amorphous Al₂O₃ in a stack of amorphous Al₂O₃ on monolayer MoS₂, by its depth at interface 1, monolayer MoS₂ under amorphous Al₂O₃"], "model": "The clean cell has 210 atoms and is 12.7 × 11.0 Å in the plane. It repeats 6 Å of monolayer MoS₂ and 13 Å of amorphous Al₂O₃, with no vacuum. The periodic stack alternates unstrained monolayer MoS₂ with amorphous Al₂O₃, whose outermost O atoms are 11 Å apart, across van der Waals gaps. The oxide's faces have 2.9 hydroxyl groups per nm². The oxide was melted and quenched alone, between flat walls, on the learned potential NEP89, and then annealed on the learned potential PET-MAD, while a restraint kept the film from polarising along the normal. This one was chosen from 8 that r²SCAN+rVV10 relaxed, by their energies, gaps, built-in fields and odd coordinations. r²SCAN+rVV10 aged it by keeping whichever of 168 local disturbances lowered it, and relaxed its atoms and its period. It is one model of many possible local structures. The disorder of so small a cell leaves a built-in field of about 0.4 V/nm in the film, in HSE06, which shifts its levels with depth.", "method": "Plane-wave PAW DFT in our DFT code, with waves that fade out about a cutoff of 510 eV and end at 561, the one k-point (¼, ¼, ¼) and 0.01 eV of Gaussian smearing. The meta-GGA r²SCAN and the screened hybrid HSE06 each relaxed all the atoms, at a fixed lattice. In this stack r²SCAN has rVV10 and HSE06 has D3(BJ), and the others have no dispersion. In the model that corrects for periodic images, the sheet has its bulk crystal's permittivities over one layer's spacing, and a further 0.6 Å of vacuum, with smoothed edges, parts it from the insulator on each side. That width was fitted to the far atoms' potentials in 58 charged states of such stacks with glasses, and in five with h-BN. The learned potential PET-MAD, which knows no charge, relaxed 82 starts near this site and proposed 18 forms. Rough neutral single points, and then the relaxed states' orbitals, suggested which charges could be stable with the Fermi level between about -0.8 and 3.7 eV on HSE06's scale below. No charge past ±4 was tried, nor past ±2 in a cell that differs from the clean one only by an O atom or an added H. r²SCAN relaxed the likeliest forms, and some that were built by rule, with the charge +3, +2, +1 or 0. In each charge that it held, it also relaxed any new form among the lowest two that another learned potential found from those forms and 32 or more distortions. That search had two rounds, whose starts and forms are counted together, repeats included. The second had more and other distortions, and handed up to twice as many forms to r²SCAN. HSE06 relaxed the lowest of them and further starts, with the charge +3, +2, +1 or 0. Each charge's lowest state was then solved again, in every functional, with a free spin and a search for lower electronic states. A charge counts only if it stays at the defect. Its periodic images are removed by this study's own solution of Komsa and Pasquarello's model, with a Gaussian charge and a fitted dipole between layers of calculated permittivity, lined up at the far atoms. As a check, HSE06 relaxed each state again in a cell of twice the area, without that search. A layer's band edges are calculated apart, in the same functional on a k-mesh, and lined up by the potential at its inner atoms. They are the bulk material's, and lack a thin layer's confinement, though a monolayer's are those of the lone sheet. A crystal's have r²SCAN's shift from spin–orbit coupling, which nothing else has, and a glass's lie in the tails of its bands. No energy has vibrations or temperature.", "known_errors": "Against 10 measured levels of dangling bonds at Si and SiC under SiO₂, HSE06 was 0.58 eV off on average (28% of the gap). That failed our check, as it did no better between like cases than predicting no change. On Si its +1/0 levels were on average 0.31 eV too low (28%), and its 0/−1 levels 0.13 eV too high (12%). On SiC those of a C adatom over a second-layer C, which may not be the measured centre, were 2.01 eV too high (62%). Against 46 measured levels of main-group defects in bulk crystals, placed in the middle of such stacks' channels, HSE06 gave a value for 43, and was 0.13 eV off on average (7% of the gap). That missed our marks, but beat predicting no change between like cases. Against 24 measured levels of transition metals placed likewise, HSE06 was 0.18 eV off on average (13% of the gap). That passed our check. Against 9 measured levels in insulators, which are less surely assigned, HSE06 gave a value for 7, and was 0.54 eV off on average (8% of the insulator's calculated gap), mostly too low. That missed our marks, but beat predicting no change between like cases. Against 36 measured valence offsets at insulators, HSE06 was 0.73 eV off on average (36% of their size), mostly too low. That missed our marks, but beat predicting no change between like cases. HSE06's isotropic hyperfine couplings were a median of 22% from 9 measured ones. That missed our marks, but beat predicting no change between like cases. This stack's HSE06 barrier for holes from MoS₂ into amorphous Al₂O₃, as a mean over its interfaces, is 2.48 eV (75%) under one laboratory's measurement, which was probably on sapphire. A 4×4 k-mesh moved r²SCAN's formation energies of seven defects by up to 0.03 eV (about 1%) in a stack on Si that is 12 Å wide, and a Si vacancy's by 0.18 eV (about 5%) in one of 11 Å. The search for forms had one round unless the method says two, and it can miss a lower one, above all in a glass. After one round, a harder search put some charge over 0.1 eV lower in r²SCAN in 18 of 70 random defects, by 0.55 eV on average (19% of those formation energies) and up to 1.3. After two, a third round did so in 8 of 50 others, by 0.47 eV on average (23% of those formation energies) and up to 1.0. A state with fewer than two unpaired electrons had our DFT code's light search for lower electronic states, and its standard one lowered none of 180 such states. In 139 defects, VASP's r²SCAN levels on the same structures differed by 0.02 eV on average (0.8% of the first layer's HSE06 gap).", "notes": ["In HSE06 these atoms have left their sites in the clean stack, by up to 1.7 Å: in charge +3, +2 and +1, O126. The energies and levels of such a charge include that rearrangement.", "A cell of twice the area moves HSE06's energy of charge +3 by +0.40 eV, so the values aren't converged to better than that.", "In a cell of twice the area, charge +3 relaxed to other bonds, which is part of its change there.", "In HSE06's charge +1 the atoms that have moved or rebonded reach nearly or right across the cell, so that form may need its own periodic images. ", "The defect may have further levels in its own layer's wider gap, since a charge whose orbital lies in the bands of monolayer MoS₂ can't be kept on it here.", "A level within about 1 eV of an edge of amorphous Al₂O₃ may be that of a carrier which the glass traps by itself, beside the defect.", "At a level outside the gap of monolayer MoS₂, one of the two charges would in time give its carrier to those bands. It stays at the defect here, since this thin cell's gap is wider or its own atoms hold it.", "In the cell of twice the area, the stack rearranged far from the defect in charge +2, so that gives no check."], "conventions": "Edges, levels and orbitals count from each functional's own valence edge of monolayer MoS₂, where that layer comes nearest to the defect. A formation energy has the Fermi level there, and exchanges atoms with bcc Mo and fcc Al. A solid element has its r²SCAN structure, a dense k-mesh, and no spin unless it's Cr, Mn, Fe, Co or Ni. A hybrid's energy for a metal is a doubtful zero, as the program often warned there of an unstable state, and its search lowered Co and Ni by 0.1 to 0.3 eV an atom. Atoms keep their numbers in the clean stack. The near atoms' places count from the defect's centre, with z across the layers. Each is at its periodic image nearest that, so a bond may cross the cell's edge. An IAO charge is an atom's charge in our DFT code's intrinsic atomic orbitals. A distortion leaves out any shift of the whole sheet against the film.", "the_site_in_the_clean_stack_in_HSE06": {"atoms": [{"atom": "Al54", "bonds_angstrom": ["O 1.735", "O 1.739", "O 1.755", "O 1.762"], "bond_angles_degrees": [101.3, 101.4, 106.5, 106.9, 118.6, 121.1], "iao_charge": 1.37}]}, "band_edges_eV": {"HSE06": {"monolayer MoS₂": {"valence": 0.0, "conduction": 2.12}, "amorphous Al₂O₃": {"valence": -0.77, "conduction": 4.67}}, "HISS": {"monolayer MoS₂": {"valence": 0.0, "conduction": 2.14}, "amorphous Al₂O₃": {"valence": -1.29, "conduction": 5.22}}, "TASK": {"monolayer MoS₂": {"valence": 0.0, "conduction": 1.76}, "amorphous Al₂O₃": {"valence": -0.25, "conduction": 5.87}}, "r²SCAN": {"monolayer MoS₂": {"valence": 0.0, "conduction": 1.73}, "amorphous Al₂O₃": {"valence": -0.26, "conduction": 4.04}}}, "lowest held charges as the Fermi level rises through the gap of monolayer MoS₂": {"HSE06": ["+2", "+1"], "HISS": ["+2", "+1"], "TASK": ["+2", "+1"], "r²SCAN": ["+2", "+1"]}, "charge_transition_levels": [{"charges": "+3/+2", "eV": {"HSE06": -0.07, "HISS": -0.31, "TASK": -0.05, "r²SCAN": -0.14}, "against monolayer MoS₂": {"under the valence edge": ["HSE06", "HISS", "TASK", "r²SCAN"]}, "in_HSE06": {"both_charges_can_be_the_lowest": true, "note": "The two charges differ in their bonds, so the distortion and any relaxation energy include that rebonding, which may have a barrier.", "from the edges of monolayer MoS₂, eV": {"over_valence": -0.07, "under_conduction": 2.19}, "from the edges of amorphous Al₂O₃, eV": {"over_valence": 0.7, "under_conduction": 4.74}, "at the fixed atoms of charge +3": {"vertical_level_eV": 1.21, "relaxation_energy_eV": 1.27}}}, {"charges": "+2/+1", "eV": {"HSE06": 1.19, "HISS": 1.1, "r²SCAN": 1.15}, "against monolayer MoS₂": {"in the gap": ["HSE06", "HISS", "TASK", "r²SCAN"]}, "in_HSE06": {"both_charges_can_be_the_lowest": true, "mass_weighted_distortion_angstrom_root_u": 7.5, "note": "The two charges differ in their bonds, so the distortion and any relaxation energy include that rebonding, which may have a barrier.", "note_on_the_distortion": "Its largest move is Al103's, about 6 Å from the defect, and may be a rearrangement of the stack's own. The atoms within 5 Å of the defect give 4.4 Å√u.", "from the edges of monolayer MoS₂, eV": {"over_valence": 1.19, "under_conduction": 0.93}, "from the edges of amorphous Al₂O₃, eV": {"over_valence": 1.95, "under_conduction": 3.48}, "at the fixed atoms of charge +2": {"vertical_level_eV": 2.3}, "at the fixed atoms of charge +1": {"vertical_level_eV": 0.09, "relaxation_energy_eV": 1.1}}}], "U = E(q+1) + E(q−1) − 2E(q), in eV, by q": {"+2": {"HSE06": 1.25, "HISS": 1.41, "TASK": 1.16}}, "charge_states": [{"charge": "+3", "in_HSE06": {"net_spin_moment_mu_B": 0, "atoms": [{"atom": "Mo211", "bonds_angstrom": {"O153": 1.718, "O196": 1.764, "O122": 1.87, "O129": 1.894, "O149": 2.003}, "iao_charge": 2.03}, {"atom": "Al50", "bonds_angstrom": {"O172": 1.761, "O186": 1.783, "O120": 1.8, "O155": 1.851}, "bond_angles_degrees": [83.4, 94.0, 95.6, 100.8, 145.8, 154.4], "iao_charge": 1.35, "iao_charge_in_the_clean_stack": 1.32}, {"atom": "O196", "bonds_angstrom": {"Mo211": 1.764, "Al98": 1.84}, "bond_angles_degrees": [131.2], "iao_charge": -0.61, "iao_charge_in_the_clean_stack": -0.9}, {"atom": "Al56", "bonds_angstrom": {"O185": 1.714, "O165": 1.731, "O176": 1.782, "O170": 1.793}, "bond_angles_degrees": [89.6, 97.8, 106.4, 109.5, 116.0, 137.0], "iao_charge": 1.34, "iao_charge_in_the_clean_stack": 1.31}, {"atom": "O153", "bonds_angstrom": {"Mo211": 1.718, "Al71": 1.864}, "bond_angles_degrees": [173.7], "iao_charge": -0.54, "iao_charge_in_the_clean_stack": -0.88}, {"atom": "Al73", "bonds_angstrom": {"O139": 1.781, "O177": 1.828, "O144": 1.871, "O111": 1.894, "O120": 1.925}, "iao_charge": 1.3, "iao_charge_in_the_clean_stack": 1.29}, {"atom": "O190", "bonds_angstrom": {"Al80": 1.763, "Al97": 1.849, "Al103": 1.877}, "bond_angles_degrees": [110.0, 111.6, 130.1], "iao_charge": -0.89, "iao_charge_in_the_clean_stack": -0.88}, {"atom": "Al78", "bonds_angstrom": {"O172": 1.82, "O194": 1.821, "O189": 1.824, "O139": 1.89}, "bond_angles_degrees": [80.4, 84.6, 90.8, 100.5, 100.7, 175.4], "iao_charge": 1.36, "iao_charge_in_the_clean_stack": 1.35}], "new_bonds_angstrom": {"Al58–O141": 1.98, "Al70–O126": 2.1, "Al99–O135": 2.02, "O122–Mo211": 1.87, "O129–Mo211": 1.89, "O149–Mo211": 2.0, "O153–Mo211": 1.72, "O196–Mo211": 1.76}, "broken_bonds_angstrom": {"Al50–O196": 2.66, "Al56–O153": 3.31, "Al73–O190": 2.73, "Al78–O145": 2.38, "Al80–O120": 2.87, "Al80–O126": 3.51, "Al87–O129": 2.86, "Al100–O112": 2.6, "Al102–O137": 2.66, "Al104–O153": 3.2, "Al108–O135": 2.88}, "largest_move_of_a_host_atom_angstrom": {"within 5 Å": 1.54, "beyond": 0.46}, "localised_orbitals": [{"eV": 0.67, "spin": "both", "filling": 0.0, "share_on_the_near_atoms": 0.97, "largest_shares": {"Mo211": 0.59, "O196": 0.09}}, {"eV": 0.92, "spin": "both", "filling": 0.0, "share_on_the_near_atoms": 0.96, "largest_shares": {"Mo211": 0.58, "O153": 0.14, "O122": 0.09}}, {"eV": 2.32, "spin": "both", "filling": 0.0, "share_on_the_near_atoms": 0.91, "largest_shares": {"Mo211": 0.52, "O153": 0.15, "O196": 0.13}}], "included_correction_for_periodic_images_eV": 1.11, "near_atoms_angstrom": {"Mo211": [0.08, 0.18, 0.02], "O196": [0.0, -0.75, 1.52], "O153": [-1.02, 1.48, 0.28], "O149": [-1.4, -0.72, -0.99], "O129": [1.27, -0.17, -1.41], "O122": [1.61, 1.0, 0.71], "O119": [0.35, -2.66, -0.92], "Al99": [2.91, 0.54, -0.6], "Al49": [-0.86, -2.09, -2.14], "Al80": [-3.12, -0.46, -0.3], "Al98": [1.32, -1.63, 2.46], "Al87": [2.06, -2.66, -0.24], "O120": [-1.88, -2.57, 1.22], "Al93": [1.86, 2.36, 1.91], "O181": [1.41, -2.97, 1.39], "O155": [-3.28, -0.31, 1.46], "Al71": [-2.16, 2.95, 0.36], "Al50": [-2.34, -1.46, 2.56], "O176": [0.45, 2.17, 3.04], "O186": [-2.16, -0.01, 3.58], "O185": [-1.2, 3.89, 1.46], "O190": [-4.08, -1.81, -0.91], "Al56": [-0.94, 3.29, 3.05], "O144": [-2.02, -4.16, -0.64], "O165": [-2.45, 2.62, 3.57], "Al73": [-3.25, -3.83, 0.73], "Al97": [-3.91, -2.0, -2.74], "O172": [-2.45, -2.72, 3.79], "O111": [-4.93, -3.07, 1.18], "O139": [-2.8, -4.78, 2.17], "Al78": [-1.78, -4.41, 3.71], "O170": [-0.69, 3.97, 4.68], "Al103": [-5.77, -2.43, -0.36], "O177": [-4.28, -4.89, -0.34], "O189": [-0.85, -3.92, 5.2], "O194": [-3.14, -5.35, 4.47]}}, "change of HSE06's formation energy in a cell of twice the area, eV": 0.4}, {"charge": "+2", "formation_energy_eV": {"HSE06": 1.39, "HISS": 0.97, "r²SCAN": 1.72}, "in_HSE06": {"net_spin_moment_mu_B": 1, "atoms": [{"atom": "Mo211", "bonds_angstrom": {"O153": 1.702, "O196": 1.909, "O122": 1.954, "O129": 1.967, "O149": 2.044}, "iao_charge": 1.87}, {"atom": "Al56", "bonds_angstrom": {"O185": 1.711, "O165": 1.725, "O176": 1.777, "O170": 1.785}, "bond_angles_degrees": [90.7, 98.0, 107.3, 109.5, 115.5, 135.3], "iao_charge": 1.34, "iao_charge_in_the_clean_stack": 1.31}, {"atom": "O153", "bonds_angstrom": {"Mo211": 1.702, "Al71": 1.855}, "bond_angles_degrees": [175.7], "iao_charge": -0.53, "iao_charge_in_the_clean_stack": -0.88}, {"atom": "Al73", "bonds_angstrom": {"O139": 1.786, "O177": 1.839, "O120": 1.862, "O144": 1.904, "O111": 1.913}, "iao_charge": 1.31, "iao_charge_in_the_clean_stack": 1.29}, {"atom": "O190", "bonds_angstrom": {"Al80": 1.772, "Al97": 1.845, "Al103": 1.864}, "bond_angles_degrees": [110.4, 111.1, 130.4], "iao_charge": -0.89, "iao_charge_in_the_clean_stack": -0.88}, {"atom": "Al80", "bonds_angstrom": {"O155": 1.765, "O190": 1.772, "O125": 1.78, "O149": 1.821}, "bond_angles_degrees": [104.3, 105.4, 106.4, 108.2, 115.6, 116.3], "iao_charge": 1.32, "iao_charge_in_the_clean_stack": 1.3}, {"atom": "O120", "bonds_angstrom": {"Al83": 1.798, "Al50": 1.826, "Al73": 1.862}, "bond_angles_degrees": [92.2, 124.4, 139.2], "iao_charge": -0.89, "iao_charge_in_the_clean_stack": -0.86}, {"atom": "O126", "bonds_angstrom": {"Al49": 1.76, "Al97": 1.796, "Al70": 2.091}, "bond_angles_degrees": [86.3, 120.8, 123.7], "iao_charge": -0.91, "iao_charge_in_the_clean_stack": -0.92}], "new_bonds_angstrom": {"Al58–O141": 2.0, "Al70–O126": 2.09, "Al99–O135": 2.02, "O122–Mo211": 1.95, "O129–Mo211": 1.97, "O149–Mo211": 2.04, "O153–Mo211": 1.7, "O196–Mo211": 1.91}, "broken_bonds_angstrom": {"Al56–O153": 3.4, "Al73–O190": 2.69, "Al80–O120": 2.8, "Al80–O126": 3.52, "Al87–O129": 2.68, "Al93–O148": 2.36, "Al100–O112": 2.59, "Al102–O137": 2.63, "Al104–O153": 3.3, "Al108–O135": 2.77}, "largest_move_of_a_host_atom_angstrom": {"within 5 Å": 1.56, "beyond": 0.45}, "hirshfeld_spins": {"Mo211": 0.81}, "hyperfine_couplings_MHz": [{"atom": "Mo211", "isotope": "Mo-95", "isotropic": 103.0, "principal_values": [62.4, 72.4, 174.2]}, {"atom": "O149", "isotope": "O-17", "isotropic": -3.1, "principal_values": [-21.6, 5.6, 6.6]}, {"atom": "O196", "isotope": "O-17", "isotropic": -0.4, "principal_values": [-19.5, 8.7, 9.6]}, {"atom": "O153", "isotope": "O-17", "isotropic": 8.3, "principal_values": [2.6, 8.6, 13.6]}], "localised_orbitals": [{"eV": -0.84, "spin": "up", "filling": 1.0, "share_on_the_near_atoms": 0.88, "largest_shares": {"Mo211": 0.52, "O196": 0.09, "O149": 0.09}}, {"eV": 1.91, "spin": "up", "filling": 0.0, "share_on_the_near_atoms": 0.96, "largest_shares": {"Mo211": 0.6, "O153": 0.18}}, {"eV": 2.31, "spin": "down", "filling": 0.0, "share_on_the_near_atoms": 0.93, "largest_shares": {"Mo211": 0.61, "O153": 0.16}}, {"eV": 2.49, "spin": "down", "filling": 0.0, "share_on_the_near_atoms": 0.74, "largest_shares": {"Mo211": 0.51}}], "included_correction_for_periodic_images_eV": 0.47, "near_atoms_angstrom": {"Mo211": [-0.01, 0.16, 0.01], "O153": [-0.99, 1.55, 0.14], "O196": [-0.21, -0.75, 1.68], "O129": [1.34, -0.28, -1.36], "O149": [-1.48, -0.77, -1.05], "O122": [1.64, 0.78, 0.87], "O119": [0.34, -2.68, -0.96], "Al99": [2.87, 0.49, -0.54], "Al98": [1.27, -1.48, 2.44], "Al49": [-0.89, -2.09, -2.15], "Al80": [-3.12, -0.5, -0.3], "Al87": [2.07, -2.61, -0.26], "O120": [-1.89, -2.59, 1.11], "Al93": [1.76, 2.21, 1.93], "Al50": [-1.98, -1.35, 2.45], "O155": [-3.15, -0.27], "O181": [1.41, -2.87, 1.38], "Al83": [-0.65, -3.57, 0.24], "Al71": [-2.14, 2.98, 0.37], "O176": [0.4, 2.13, 3.08], "O125": [-3.72, 1.01, -1.02], "O185": [-1.17, 3.89, 1.48], "O190": [-4.11, -1.84, -0.92], "Al56": [-0.95, 3.29, 3.07], "O126": [-2.34, -2.85, -2.81], "O144": [-2.01, -4.22, -0.69], "Al73": [-3.24, -3.81, 0.7], "O165": [-2.47, 2.65, 3.59], "Al97": [-3.92, -2.01, -2.75], "Al70": [-3.31, -4.47, -1.92], "O139": [-2.77, -4.75, 2.14], "O111": [-4.95, -3.08, 1.16], "O170": [-0.68, 4.02, 4.67], "Al103": [-5.78, -2.45, -0.37], "O177": [-4.29, -4.87, -0.37]}}}, {"charge": "+1", "formation_energy_eV": {"HSE06": 2.57, "HISS": 2.07, "r²SCAN": 2.86}, "in_HSE06": {"net_spin_moment_mu_B": 2, "atoms": [{"atom": "Mo211", "bonds_angstrom": {"O153": 1.791, "O196": 1.912, "O122": 2.056, "O149": 2.094, "O129": 2.104}, "iao_charge": 1.64}, {"atom": "Al56", "bonds_angstrom": {"O185": 1.704, "O165": 1.721, "O176": 1.777, "O170": 1.783}, "bond_angles_degrees": [90.9, 98.2, 108.6, 109.9, 114.0, 134.1], "iao_charge": 1.34, "iao_charge_in_the_clean_stack": 1.31}, {"atom": "O153", "bonds_angstrom": {"Al71": 1.753, "Mo211": 1.791}, "bond_angles_degrees": [175.7], "iao_charge": -0.69, "iao_charge_in_the_clean_stack": -0.88}, {"atom": "Al73", "bonds_angstrom": {"O139": 1.777, "O120": 1.839, "O144": 1.884, "O111": 1.898, "O177": 1.909}, "iao_charge": 1.3, "iao_charge_in_the_clean_stack": 1.29}, {"atom": "O190", "bonds_angstrom": {"Al80": 1.787, "Al97": 1.814, "Al103": 1.894}, "bond_angles_degrees": [98.7, 111.4, 143.5], "iao_charge": -0.9, "iao_charge_in_the_clean_stack": -0.88}, {"atom": "Al80", "bonds_angstrom": {"O155": 1.773, "O125": 1.786, "O190": 1.787, "O149": 1.803}, "bond_angles_degrees": [97.5, 104.7, 105.3, 110.5, 115.5, 122.8], "iao_charge": 1.32, "iao_charge_in_the_clean_stack": 1.3}, {"atom": "O120", "bonds_angstrom": {"Al83": 1.808, "Al73": 1.839, "Al50": 1.861}, "bond_angles_degrees": [92.0, 123.1, 140.5], "iao_charge": -0.89, "iao_charge_in_the_clean_stack": -0.86}, {"atom": "O126", "bonds_angstrom": {"Al49": 1.786, "Al97": 1.795, "Al70": 2.036}, "bond_angles_degrees": [88.2, 114.1, 122.7], "iao_charge": -0.91, "iao_charge_in_the_clean_stack": -0.92}], "new_bonds_angstrom": {"Al58–O141": 2.03, "Al66–O116": 2.2, "Al70–O126": 2.04, "Al99–O135": 2.01, "Al103–O163": 2.16, "Al103–O177": 2.17, "O122–Mo211": 2.06, "O129–Mo211": 2.1, "O149–Mo211": 2.09, "O153–Mo211": 1.79, "O196–Mo211": 1.91}, "broken_bonds_angstrom": {"Al56–O153": 3.44, "Al73–O190": 2.56, "Al80–O120": 2.77, "Al80–O126": 3.64, "Al93–O148": 2.6, "Al100–O112": 2.53, "Al103–O116": 2.96, "Al104–O153": 3.3, "Al108–O135": 2.58}, "largest_move_of_a_host_atom_angstrom": {"within 5 Å": 1.7, "beyond": 0.78}, "hirshfeld_spins": {"Mo211": 1.58}, "hyperfine_couplings_MHz": [{"atom": "Mo211", "isotope": "Mo-95", "isotropic": 76.7, "principal_values": [44.6, 91.2, 94.3]}, {"atom": "O153", "isotope": "O-17", "isotropic": 1.4, "principal_values": [-20.7, 9.5, 15.3]}, {"atom": "O196", "isotope": "O-17", "isotropic": 2.8, "principal_values": [-5.4, 6.1, 7.6]}, {"atom": "O122", "isotope": "O-17", "isotropic": -2.3, "principal_values": [-7.1, -2.4, 2.7]}], "localised_orbitals": [{"eV": 0.12, "spin": "up", "filling": 1.0, "share_on_the_near_atoms": 0.97, "largest_shares": {"Mo211": 0.64, "O196": 0.1}}, {"eV": 0.77, "spin": "up", "filling": 1.0, "share_on_the_near_atoms": 0.95, "largest_shares": {"Mo211": 0.59, "O153": 0.2}}], "included_correction_for_periodic_images_eV": 0.09, "near_atoms_angstrom": {"Mo211": [0.0, 0.0, 0.0], "O153": [-0.99, 1.48, 0.14], "O196": [-0.27, -0.71, 1.76], "O122": [1.7, 0.63, 0.97], "O149": [-1.53, -0.76, -1.21], "O129": [1.57, -0.61, -1.26], "O119": [0.29, -2.75, -1.03], "Al99": [2.96, 0.41, -0.46], "Al98": [-1.35, 2.4], "Al80": [-3.08, -0.46, -0.32], "Al49": [-0.91, -2.11, -2.19], "Al87": [2.1, -2.41, -0.36], "Al93": [1.66, 2.11, 1.94], "O120": [-1.87, -2.54, 1.07], "O181": [1.41, -2.73, 1.3], "Al50": [-1.97, -1.27, 2.43], "O155": [-3.14, -0.23, 1.44], "Al71": [-2.06, 2.86, 0.33], "Al83": [-0.66, -3.57, 0.21], "O176": [0.34, 2.14, 3.11], "O125": [-3.71, 1.05, -1.02], "O185": [-1.17, 3.89], "O190": [-3.98, -1.87, -0.94], "Al56": [-0.98, 3.33, 3.05], "O126": [-2.34, -2.93, -2.89], "O144": [-2.05, -4.25, -0.68], "Al73": [-3.23, -3.71, 0.68], "Al97": [-3.86, -1.99, -2.75], "O165": [-2.5, 2.73, 3.6], "O139": [-2.78, -4.67, 2.11], "Al70": [-3.29, -4.47, -1.95], "O111": [-4.96, -3.03, 1.09], "O170": [-0.69, 4.12, 4.62], "Al103": [-5.55, -2.91, -0.7], "O177": [-4.41, -4.73, -0.43]}}, "higher_forms_without_the_electronic_search": {"r²SCAN": [{"eV_higher": 0.2, "net_spin_moment_mu_B": 2, "new_bonds_angstrom": {"Al58–O141": 2.04, "Al70–O126": 2.13, "Al99–O135": 2.05, "O122–Mo211": 1.99, "O129–Mo211": 2.27, "O149–Mo211": 2.05, "O153–Mo211": 1.83, "O196–Mo211": 1.99}, "broken_bonds_angstrom": {"Al56–O153": 2.93, "Al73–O190": 2.68, "Al80–O120": 2.7, "Al80–O126": 3.52, "Al102–O137": 2.56, "Al104–O153": 2.56, "Al108–O135": 2.6}}, {"eV_higher": 0.5, "net_spin_moment_mu_B": 0, "new_bonds_angstrom": {"Al58–O141": 2.02, "Al66–O116": 2.24, "Al70–O126": 2.01, "Al99–O135": 2.01, "Al103–O163": 2.19, "Al103–O177": 2.17, "O122–Mo211": 2.05, "O129–Mo211": 2.17, "O149–Mo211": 2.12, "O153–Mo211": 1.72, "O196–Mo211": 1.98}, "broken_bonds_angstrom": {"Al56–O153": 3.49, "Al73–O190": 2.56, "Al80–O120": 2.68, "Al80–O126": 3.64, "Al93–O148": 2.64, "Al100–O112": 2.55, "Al103–O116": 2.95, "Al104–O153": 3.35, "Al108–O135": 2.58}}, {"eV_higher": 0.59, "net_spin_moment_mu_B": 0, "new_bonds_angstrom": {"Al58–O141": 2.01, "Al70–O126": 2.05, "Al99–O135": 2.04, "O122–Mo211": 2.06, "O129–Mo211": 2.15, "O149–Mo211": 2.11, "O153–Mo211": 1.72, "O196–Mo211": 1.98}, "broken_bonds_angstrom": {"Al56–O153": 3.43, "Al73–O190": 2.65, "Al80–O120": 2.71, "Al80–O126": 3.57, "Al93–O148": 2.63, "Al100–O112": 2.58, "Al102–O137": 2.6, "Al104–O153": 3.28, "Al108–O135": 2.61}}, {"net_spin_moment_mu_B": 0, "new_bonds_angstrom": {"Al58–O141": 2.08, "Al99–O135": 2.08, "O122–Mo211": 1.87, "O129–Mo211": 2.4, "O149–Mo211": 1.95, "O153–Mo211": 1.94, "O196–Mo211": 1.98}, "broken_bonds_angstrom": {"Al56–O153": 2.77, "Al73–O190": 2.65, "Al80–O120": 2.65, "Al80–O126": 3.44, "Al108–O135": 2.57}}, {"eV_higher": 1.84, "net_spin_moment_mu_B": 0, "new_bonds_angstrom": {"Al58–O141": 2.03, "O122–Mo211": 1.94, "O149–Mo211": 1.98, "O153–Mo211": 1.76, "O196–Mo211": 1.91}, "broken_bonds_angstrom": {"Al56–O153": 3.45, "Al73–O190": 2.66, "Al80–O120": 2.79, "Al80–O126": 3.36, "Al104–O153": 3.53}}]}}], "to_add_to_HSE06's_formation_energies_eV": {"with Mo from monolayer MoS₂ that is in equilibrium with the element S": 2.9, "with Al from amorphous Al₂O₃ that is in equilibrium with the element O": -7.56}, "charges_tried_and_not_held": {"HSE06": {"0": "an electron lay in the stack's own empty states, wholly or in part"}, "r²SCAN": {"0": "an electron lay in the stack's own empty states, wholly or in part"}}, "agreement_of_the_functionals": {"formation_energies_of_one_sign": "3 of 3"}, "run_times": ["r²SCAN relaxation in our DFT code (210 atoms): 71 s on 16 vCPUs (AMD EPYC).", "search of the defect's forms with the learned potential PET-MAD, 2 runs (210 atoms): 408 to 543 s each on 16 vCPUs (AMD EPYC).", "r²SCAN single point with a search for lower states in our DFT code (210 atoms): 210 s on 16 vCPUs (AMD EPYC).", "r²SCAN rough single points on the proposed forms in our DFT code, 4 runs (210 atoms): 27 to 177 s each on 16 vCPUs (AMD EPYC 9755).", "r²SCAN relaxation in our DFT code, 30 runs (210 atoms): 14 to 35 s each on one H100.", "relaxations with a learned potential, and not DFT, 6 runs (210 atoms): 9 to 16 s each on one shared H100.", "r²SCAN single point with a search for lower states in our DFT code, 3 runs (210 atoms): 15 to 19 s each on one H100.", "HSE06 relaxation in our DFT code (210 atoms): 489 s on 16 vCPUs (AMD EPYC).", "HSE06 single point with a search for lower states in our DFT code (210 atoms): 40 s on one H200.", "HSE06 relaxation in our DFT code, 8 runs (210 to 420 atoms): 20 to 84 s each on one H100.", "HSE06 single point with a search for lower states in our DFT code, 6 runs (210 atoms): 37 to 126 s each on one H100.", "HISS single point with a search for lower states in our DFT code, 3 runs (210 atoms): 58 to 74 s each on one H100.", "HISS single point with a search for lower states in our DFT code (210 atoms): 93 s on one H200.", "TASK single point with a search for lower states in our DFT code, 3 runs (210 atoms): 15 to 19 s each on one H100.", "TASK single point with a search for lower states in our DFT code (210 atoms): 315 s on 16 vCPUs (AMD EPYC).", "HSE06 relaxation in our DFT code (420 atoms): 94 s on one H200."]}